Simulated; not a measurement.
{"formula": "Cs2Cd3Te4", "space_group": "Ibam", "property": "an insulator's optical gap, which is its quasiparticle gap less the exciton's binding", "method": {"name": "G₀W₀ with the Wannier–Mott model, starting from the crystal as relaxed in r²SCAN+rVV10", "program": "dft", "as_run": ["Optical gap by G₀W₀, with the Wannier–Mott model in place of the Bethe–Salpeter equation, in the DFT code, from r²SCAN's states on its structure from r²SCAN+rVV10. Spin–orbit coupling, phonons and the ions' screening are left out."], "by_quantity": ["optical gap: G₀W₀ and the Wannier–Mott model, for the lowest exciton, which may be dark or indirect; with the binding by the Wannier–Mott model"], "in_general": "The lowest singlet exciton's binding energy is taken off G₀W₀'s gap from r²SCAN, which copper can make 1 eV too low. Spin–orbit coupling, phonons and the ions' screening are left out. The result missed 45 measured optical gaps above 3 eV by 0.4 eV on average, against HSE06's 0.8. It was 0.3 eV too high in d⁰ and f⁰ oxides under 5 eV, probably partly because our basis is incomplete, and averaged 0.3 too low above 5 eV. The DFT code calculates the quasiparticle levels and solves the equation. Our own scripts extrapolate both in k-points and basis, subtract the binding from the gap, and use the Wannier–Mott formula for an exciton that is too wide.", "caveats": ["No parameter was fitted to measurement, but r²SCAN is G₀W₀'s usual start here because it came nearest to measured gaps in tests, which may have included this crystal."]}, "notes": ["Optical gap by G₀W₀, with the Wannier–Mott model in place of the Bethe–Salpeter equation, in the DFT code, from r²SCAN's states on its structure from r²SCAN+rVV10. Spin–orbit coupling, phonons and the ions' screening are left out."], "values": {"optical_gap_by_G₀W₀_and_the_Wannier–Mott_model_in_eV": "2.92 (with the binding by the Wannier–Mott model)", "energy_of_the_lowest_direct_exciton_by_G₀W₀_and_the_Wannier–Mott_model_in_eV": 2.92, "excess_of_the_least_direct_gap_over_the_band_gap_by_G₀W₀_before_the_exciton_in_eV": 0, "binding_energy_of_the_exciton_that_the_optical_gap_counts_in_eV": "0.06 (by the Wannier–Mott model)", "band_gap_by_G₀W₀_before_the_exciton_in_eV": 2.98, "is_found_to_have_a_dark_or_weak_lowest_exciton_with_no_bright_line_within_0.4_eV_(counted_as_no_if_its_brightness_isn't_calculated)": false}, "structure": {"cell": {"a": 6.716, "b": 13.124, "c": 15.493}, "sites": [["Cs", "8j", 0.2309, 0.3779, 0], ["Cd", "4a", 0, 0, 0.25], ["Cd", "8g", 0, 0.2719, 0.25], ["Te", "16k", 0.2267, 0.8699, 0.3595]], "relaxed_in": "r²SCAN+rVV10", "starting_structure": "a measured one from the Crystallography Open Database"}, "notes_on_the_results": {"notes": ["Band gap by G₀W₀: 2.98 eV, direct, at Γ.", "The bands' curvature at r²SCAN's least direct gap suggests an exciton with a radius of 21 Å, too wide for the equation's k-meshes, so the equation wasn't tried. The Wannier–Mott model stands in, with r²SCAN's masses and an electronic permittivity of 5.61 by perturbation theory. It gives a binding energy of 0.06 eV. The exciton's brightness isn't calculated.", "Optical gap: 2.92 eV, with a numerical error of about 0.07 eV.", "Spin–orbit coupling narrows r²SCAN's gap by 0.22 eV, which isn't included."], "on_the_method": {"caveats": ["The bands' curvature at r²SCAN's least direct gap suggests an exciton with a radius of 21 Å, too wide for the equation's k-meshes, so the equation wasn't tried. The Wannier–Mott model stands in, with r²SCAN's masses and an electronic permittivity of 5.61 by perturbation theory. It gives a binding energy of 0.06 eV."], "uncertainty_of_the_calculation": {"optical gap": "0.07 eV"}}}, "run_times": {"this_calculation": ["G₀W₀@r²SCAN quasiparticle energies with their ground state, 3 runs (18 atoms): from 27 s (3 k-points, 1,692 bands, 100 eV screening cutoff) to 2.1 min (1 k-point, 3,428 bands, 165 eV screening cutoff) on 16 vCPUs (Intel Xeon), summing to 3.5 min.", "G₀W₀@r²SCAN quasiparticle energies with their ground state, 2 runs (18 atoms, 1 k-point): 35 s (1,692 bands, 100 eV screening cutoff) and 1.7 min (1,810 bands, 105 eV screening cutoff) on 4 vCPUs (AMD EPYC).", "G₀W₀@r²SCAN quasiparticle energies with their ground state (18 atoms, 1 k-point, 6,642 bands, 260 eV screening cutoff): 3.9 min on 60 vCPUs (AMD EPYC).", "r²SCAN+rVV10 single point with band energies (18 atoms, 24 k-points, bands at 3 k-points): 16 s on 4 vCPUs (Intel Xeon).", "r²SCAN single point, 2 runs (18 atoms): 29 s (24 k-points) and 46 s (72 k-points) on 4 vCPUs (Intel Xeon).", "r²SCAN single point with band energies, 2 runs (18 atoms): 10 s (24 k-points, bands at 29 k-points) and 24 s (72 k-points, bands at 53 k-points) on 16 vCPUs (AMD EPYC).", "r²SCAN single point with band energies (18 atoms, 24 k-points, bands at 4 k-points): 19 s on 4 vCPUs (Intel Xeon).", "r²SCAN DFPT permittivity and Born charges with their ground state (18 atoms, 45 k-points, 160-point k-mesh for the field's response in a reduced basis): 9.2 min on 16 vCPUs (AMD EPYC).", "r²SCAN+SOC single point with band energies (18 atoms, 24 k-points, with a search for the band edges over many further k-points): 28 s on 16 vCPUs (AMD EPYC).", "Together these used 7.8 vCPU-hours."]}}